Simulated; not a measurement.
{"material": "amorphous SiO₂/largely crystalline HfO₂ with an oxide layer of Ta, at 3.6×10¹⁴ cations/cm²", "family": "thinner and thicker dipole layers between amorphous silica and largely crystalline hafnia", "design": {"dopant": "Ta", "codopant": null, "share": 50, "cations": 4}, "added_cations_1e14_per_cm2": {"Ta": 3.63}, "method": "Learned potentials made this structure. NEP89 quenched the two films, and PET-MAD relaxed them, and then, with every mass set to 25 u, melted the middle of the stack at 5000 K, held it at 3200 K for 4.5 ps, cooled it to 1400 K in 9 ps and then to 100 K, and relaxed it. r²SCAN at 500 eV (PAW, Γ point, dipole correction) then relaxed it for up to 12 steps, towards 0.12 eV/Å. Atoms tagged 0 stayed where the potentials put them, and those tagged 2 moved as one body. The undoped stacks' and crystalline oxides' values were calculated beforehand in the DFT code, with the same PAW files. A threshold shift is the vacuum step of a blank, which is the same stack with a layer of HfO₂, less this stack's. The blank's layer has as many cations as this one. What HSE06 adds to the blank is taken from a blank with eight. No cell was tested for whether bonds still join the silica to the hafnia.", "check_against_measurements": "At this dose the method failed its check. With La, Al and Y, mean shifts from the blank were 0.165 V off, where predicting no shift gives 0.166, though the three came out in the measured order. From the stack with no layer, which wasn't the check's zero, they were 0.05 V off. The measured values were interpolated or scaled from other doses, and the other elements and quantities are unchecked at this one. Measured with Ta alone, in other stacks: about +0.1 V from a cap of unknown dose (Sato et al., VLSI Symposium 2008).", "limits": "There is no silicon channel, gate metal or fixed charge, and the layer was put at the interface by hand. The potentials have no explicit long-range electrostatics. PET-MAD's energies favour large dipoles more than r²SCAN's do, so it probably exaggerates differences between layers. The slab's free faces can set its gap. The melt's height is fixed by an assumed volume for each oxide, which the added thickness mostly repeats.", "note": "This is one small glass. Its step scatters from glass to glass by 0.6 to 1.2 V, depending on the layer, so only the mean of many is a prediction. A state's shares are as the DFT code divides it among the atoms, and another division would give other shares.", "zero_of_the_shifts": "The blank only adds HfO₂ to HfO₂, which should shift nothing, yet its vacuum step lies 0.21 ± 0.05 V from that of the stack with no layer, for an unknown cause. So the zero of these shifts is unsure by about that much, and those from the blank were mostly more negative than the measured ones.", "threshold_shift_of_all_cells_V": {"mean": -0.264, "standard_error": 0.068, "cells": 128, "mean_from_the_stack_with_no_layer": -0.051}, "r2SCAN": {"vacuum_step_hafnia_less_silica_eV": -1.995, "slab_gap_eV": 3.843, "highest_filled_state_shares": {"Si": 0.01, "O": 0.95, "Hf": 0.04, "Ta": 0.0}, "lowest_empty_state_shares": {"Si": 0.0, "O": 0.38, "Hf": 0.6, "Ta": 0.01}, "threshold_shift_V": 0.833, "largest_force_left_eV_per_angstrom": 0.142, "dopants": {"Ta": {"effective_coordination_number": 4.53, "oxygen_bond_angstrom": 1.9, "share_of_its_oxygens_on_Si": 0.28, "share_of_its_oxygens_on_Hf": 0.67}}, "Si_O_Si_bridges": 43, "oxygens_on_one_Si": 10, "O_O_bonds": 0}, "structure_from_the_learned_potentials": {"cell_angstrom": [10.5, 10.5, 28.0], "elements": "Si Si O O Si O O Si O Si Si Si O O O O Si Si O O O O Si O O O O O Si O Si O O O O O Si O Si O Si O O O O O O O O O Si O Si Si Si Si O Si O O O O O Si Si O O O O O O Si O Hf O Hf O O O O O O O O O Hf O Hf Hf O O O O O O Hf Hf O Hf Hf O O O O O O Hf Hf O Hf Hf Hf O O Hf O Hf O O Hf O Hf O O Hf Hf O Hf O O O O O O Hf O O O O Hf O Hf O O O Ta O O O Ta O O O Ta Ta O O O", "tags": "01100001000110100010110101011010010101101011100000010111000111101101010122212111112121121221121211112112222111212221222222221211222111221122111111111111111111", "positions_angstrom": [[4.136, 7.156, 6.235], [5.053, 0.532, 14.266], [7.61, 3.409, 11.1], [8.192, 3.64, 8.553], [0.783, 10.255, 5.887], [3.46, 0.611, 8.919], [5.888, 6.121, 8.453], [3.966, 6.481, 11.446], [10.328, 5.417, 7.831], [1.398, 2.364, 6.38], [1.23, 7.497, 5.806], [6.844, 6.605, 12.129], [6.228, 0.332, 13.199], [1.045, 3.868, 5.956], [2.422, 2.822, 9.724], [9.166, 0.664, 8.752], [3.33, 0.616, 7.311], [4.938, 7.411, 8.85], [3.371, 4.923, 13.771], [4.761, 0.127, 6.772], [2.171, 2.988, 12.615], [4.145, 1.762, 13.683], [5.347, 4.935, 7.431], [3.086, 0.842, 11.484], [4.253, 4.158, 8.34], [4.893, 0.369, 19.256], [7.31, 9.97, 6.988], [1.106, 6.387, 9.933], [8.838, 7.954, 10.677], [4.71, 5.647, 6.116], [8.817, 3.696, 10.046], [0.608, 2.029, 7.761], [0.932, 1.259, 5.251], [1.027, 0.56, 9.902], [3.703, 7.352, 7.793], [3.318, 5.237, 10.636], [5.804, 9.42, 7.056], [4.458, 3.032, 11.146], [1.865, 4.33, 13.447], [8.168, 1.87, 6.606], [10.456, 1.487, 9.142], [9.794, 10.191, 6.483], [6.193, 3.544, 13.392], [8.426, 9.349, 11.365], [3.07, 7.331, 12.538], [0.265, 6.257, 5.362], [1.03, 7.616, 7.435], [5.348, 8.243, 5.988], [2.071, 10.156, 6.905], [5.714, 8.797, 8.56], [7.937, 3.423, 6.979], [10.003, 2.618, 10.172], [8.584, 0.428, 7.23], [2.493, 1.194, 10.032], [3.691, 3.838, 9.89], [0.2, 5.949, 11.238], [6.418, 3.913, 6.803], [10.377, 4.962, 6.269], [2.784, 7.264, 5.378], [4.401, 7.564, 10.347], [9.935, 7.285, 11.724], [9.549, 5.027, 10.567], [2.386, 7.269, 15.657], [0.256, 6.779, 8.6], [3.542, 2.19, 12.257], [5.348, 5.917, 12.102], [2.973, 2.084, 6.682], [9.517, 7.731, 9.182], [0.846, 8.879, 5.036], [1.002, 5.303, 12.475], [8.918, 4.305, 6.024], [7.596, 3.873, 12.65], [3.685, 0.302, 22.9], [10.304, 7.3, 21.437], [6.171, 2.051, 21.137], [1.057, 3.776, 16.81], [6.168, 5.55, 21.144], [6.697, 7.876, 13.051], [4.709, 3.618, 16.029], [2.433, 5.214, 17.495], [7.787, 5.471, 12.794], [2.509, 7.471, 18.615], [0.919, 9.048, 21.145], [7.471, 7.013, 10.69], [0.917, 5.551, 21.15], [9.083, 5.516, 18.769], [8.018, 6.603, 17.549], [2.392, 2.051, 22.529], [6.916, 10.405, 16.761], [8.933, 3.799, 22.906], [8.894, 2.056, 20.941], [7.692, 4.009, 18.855], [0.308, 8.596, 17.002], [3.647, 2.058, 20.945], [9.057, 10.432, 17.028], [10.304, 3.8, 21.434], [3.301, 1.62, 18.946], [1.165, 4.15, 14.882], [7.698, 9.509, 13.274], [8.922, 2.192, 18.789], [6.169, 9.049, 21.142], [7.123, 1.711, 17.923], [10.24, 3.772, 19.312], [3.645, 9.048, 20.948], [3.682, 3.8, 22.903], [8.891, 5.549, 20.949], [2.39, 5.549, 22.534], [3.946, 9.071, 18.795], [0.01, 5.614, 17.205], [9.251, 9.115, 18.631], [2.39, 9.049, 22.532], [10.414, 10.146, 15.504], [8.933, 0.303, 22.895], [8.932, 7.3, 22.907], [7.639, 9.049, 22.53], [10.121, 7.292, 19.273], [10.307, 0.301, 21.428], [6.492, 3.799, 22.955], [3.642, 5.549, 20.947], [7.641, 2.051, 22.525], [3.682, 7.299, 22.902], [5.057, 0.301, 21.431], [6.494, 0.302, 22.955], [1.242, 3.799, 22.961], [3.944, 5.605, 18.792], [7.639, 5.549, 22.532], [7.876, 0.95, 15.096], [6.211, 3.587, 17.521], [1.244, 0.301, 22.955], [1.242, 7.302, 22.965], [6.491, 7.301, 22.958], [2.245, 2.455, 17.546], [2.444, 10.409, 18.643], [5.666, 6.226, 15.105], [5.054, 3.8, 21.43], [8.893, 9.046, 20.947], [4.892, 7.305, 19.409], [0.029, 1.578, 15.105], [0.919, 2.052, 21.142], [5.054, 7.298, 21.431], [7.424, 3.694, 15.91], [6.399, 7.364, 16.697], [5.528, 5.577, 17.623], [4.613, 3.619, 19.121], [5.338, 0.795, 15.819], [8.803, 2.495, 15.21], [7.33, 9.057, 18.278], [9.673, 2.931, 17.01], [4.265, 9.54, 14.238], [2.89, 8.334, 14.159], [7.115, 8.838, 15.483], [9.89, 0.408, 19.352], [4.979, 8.766, 17.134], [5.075, 4.579, 14.537], [1.328, 7.014, 17.26], [1.563, 9.507, 14.308], [9.456, 9.344, 14.12], [8.83, 3.188, 13.449]]}, "structure_after_r2SCAN": {"cell_angstrom": [10.5, 10.5, 28.0], "elements": "Si Si O O Si O O Si O Si Si Si O O O O Si Si O O O O Si O O O O O Si O Si O O O O O Si O Si O Si O O O O O O O O O Si O Si Si Si Si O Si O O O O O Si Si O O O O O O Si O Hf O Hf O O O O O O O O O Hf O Hf Hf O O O O O O Hf Hf O Hf Hf O O O O O O Hf Hf O Hf Hf Hf O O Hf O Hf O O Hf O Hf O O Hf Hf O Hf O O O O O O Hf O O O O Hf O Hf O O O Ta O O O Ta O O O Ta Ta O O O", "tags": "01100001000110100010110101011010010101101011100000010111000111101101010122212111112121121221121211112112222111212221222222221211222111221122111111111111111111", "positions_angstrom": [[4.136, 7.156, 6.235], [5.371, 0.787, 14.219], [7.624, 3.572, 11.091], [8.192, 3.64, 8.553], [0.783, 10.255, 5.887], [3.46, 0.611, 8.919], [5.888, 6.121, 8.453], [4.08, 6.453, 11.454], [10.328, 5.417, 7.831], [1.398, 2.364, 6.38], [1.23, 7.497, 5.806], [6.921, 6.673, 12.101], [6.589, 0.583, 13.198], [1.045, 3.868, 5.956], [2.455, 2.84, 9.748], [9.166, 0.664, 8.752], [3.33, 0.616, 7.311], [4.938, 7.411, 8.85], [3.392, 4.952, 13.949], [4.761, 0.127, 6.772], [2.312, 3.08, 12.587], [4.385, 1.949, 13.631], [5.347, 4.935, 7.431], [3.165, 0.899, 11.5], [4.253, 4.158, 8.34], [5.671, 0.442, 18.921], [7.31, 9.97, 6.988], [1.152, 6.423, 9.914], [8.866, 7.953, 10.597], [4.71, 5.647, 6.116], [8.844, 3.734, 10.032], [0.608, 2.029, 7.761], [0.932, 1.259, 5.251], [1.047, 0.592, 9.932], [3.703, 7.352, 7.793], [3.379, 5.24, 10.661], [5.804, 9.42, 7.056], [4.566, 3.062, 11.093], [1.924, 4.371, 13.463], [8.168, 1.87, 6.606], [10.46, 1.484, 9.148], [9.794, 10.191, 6.483], [6.486, 3.69, 13.501], [8.454, 9.376, 11.2], [3.316, 7.296, 12.608], [0.265, 6.257, 5.362], [1.03, 7.616, 7.435], [5.348, 8.243, 5.988], [2.071, 10.156, 6.905], [5.714, 8.797, 8.56], [7.937, 3.423, 6.979], [9.984, 2.611, 10.173], [8.584, 0.428, 7.23], [2.521, 1.212, 10.054], [3.73, 3.846, 9.885], [0.264, 5.984, 11.232], [6.418, 3.913, 6.803], [10.377, 4.962, 6.269], [2.784, 7.264, 5.378], [4.489, 7.547, 10.369], [9.959, 7.317, 11.662], [9.642, 5.039, 10.545], [2.971, 7.451, 15.73], [0.256, 6.779, 8.6], [3.663, 2.258, 12.229], [5.462, 5.867, 12.134], [2.973, 2.084, 6.682], [9.516, 7.727, 9.112], [0.846, 8.879, 5.036], [1.092, 5.377, 12.484], [8.918, 4.305, 6.024], [7.813, 4.023, 12.639], [4.519, 0.4, 22.565], [11.138, 7.398, 21.102], [7.005, 2.149, 20.802], [1.605, 3.88, 16.891], [7.002, 5.648, 20.809], [6.68, 8.013, 12.908], [5.33, 3.862, 15.956], [3.006, 5.377, 17.44], [7.933, 5.637, 12.817], [3.185, 7.608, 18.555], [1.753, 9.147, 20.809], [7.506, 7.004, 10.633], [1.751, 5.649, 20.815], [9.715, 5.649, 18.492], [8.75, 7.119, 17.612], [3.226, 2.149, 22.194], [7.451, 10.667, 16.507], [9.767, 3.897, 22.57], [9.728, 2.154, 20.606], [8.467, 4.107, 18.609], [0.816, 8.673, 16.753], [4.481, 2.156, 20.61], [9.564, 10.439, 16.741], [11.138, 3.898, 21.099], [4.2, 1.811, 18.573], [1.115, 4.04, 14.834], [7.854, 9.566, 13.129], [9.618, 2.178, 18.492], [7.003, 9.148, 20.806], [7.777, 1.859, 17.718], [11.075, 3.874, 18.894], [4.479, 9.146, 20.613], [4.516, 3.898, 22.568], [9.725, 5.647, 20.613], [3.224, 5.647, 22.198], [4.508, 9.22, 18.526], [0.561, 5.742, 16.95], [9.737, 9.106, 18.272], [3.224, 9.147, 22.197], [10.786, 10.079, 15.109], [9.767, 0.401, 22.56], [9.766, 7.398, 22.572], [8.474, 9.147, 22.194], [10.997, 7.372, 18.966], [11.142, 0.399, 21.093], [7.326, 3.897, 22.62], [4.476, 5.647, 20.612], [8.475, 2.149, 22.19], [4.516, 7.397, 22.567], [5.891, 0.399, 21.095], [7.328, 0.4, 22.62], [2.076, 3.897, 22.626], [4.706, 5.719, 18.492], [8.473, 5.647, 22.197], [8.43, 1.288, 14.979], [7.044, 3.758, 17.152], [2.078, 0.399, 22.62], [2.076, 7.4, 22.629], [7.325, 7.399, 22.622], [3.028, 2.666, 17.267], [3.155, 10.678, 18.454], [5.809, 6.471, 15.018], [5.888, 3.898, 21.094], [9.728, 9.144, 20.612], [5.702, 7.443, 19.024], [0.568, 1.424, 14.534], [1.754, 2.15, 20.806], [5.888, 7.396, 21.096], [8.419, 3.963, 15.79], [6.913, 7.635, 16.691], [6.403, 5.709, 17.398], [5.414, 3.78, 18.861], [5.761, 1.072, 15.763], [9.638, 2.653, 14.873], [7.739, 9.295, 17.994], [10.483, 2.638, 16.762], [4.575, 9.837, 14.19], [3.428, 8.386, 14.168], [7.533, 8.996, 15.286], [10.539, 0.414, 19.02], [5.36, 8.866, 16.8], [5.252, 4.832, 14.418], [1.857, 7.161, 17.301], [1.925, 9.321, 14.119], [9.696, 9.38, 13.772], [9.192, 3.362, 13.162]]}, "run_times": ["melt and quench of 2 cells with the learned potential PET-MAD, 64 runs (158 atoms): 1,997 to 5,531 s each on 4 vCPUs (AMD EPYC, Intel Xeon).", "r²SCAN relaxation, 128 runs (158 atoms): 118 to 1,079 s each on 16 vCPUs (AMD EPYC, Intel Xeon).", "HSE06 single point, 4 runs (158 atoms): 459 to 984 s each on 16 vCPUs (AMD EPYC, Intel Xeon)."]}